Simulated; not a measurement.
{"formula": "LiTl2US4", "space_group": "P2/m", "property": "magnetic ordering temperature, exchange couplings and magnons", "method": {"name": "r²SCAN fit to collinear orders' energies, with a classical Monte Carlo", "program": "The DFT code and UppASD 6.0.2", "known_error": "Our tests had too few crystals with such spins to give its error."}, "notes": ["The couplings are from the energies of collinear orders, with the relaxed crystal held. 16 runs were made, in cells of up to 32 atoms. The k-meshes have 24 to 48 points.", "The Curie–Weiss temperature is much rougher than an ordering temperature, and can have the wrong sign where couplings compete.", "With the same couplings, quantum spins S would have mean-field and Curie–Weiss temperatures (S + 1)/S times as large as these classical ones.", "The remaining notes are on the crystal's structure and ground state.", "A partly filled 5f shell has several states in r²SCAN, and a calculation can end in one that is up to 0.1 eV per atom above the lowest, with another gap and another ranking of the magnetic orders.", "The ground state's moments on uranium are the spins alone, without the orbital moments that spin–orbit coupling brings. The real moments on uranium, and their order, may be quite different, or they may vanish.", "r²SCAN puts the filled 5f levels of uranium too high and the empty ones too low, so the real gap may be much wider than r²SCAN's.", "The ground state's two gaps alone don't show whether spin–orbit coupling has inverted the bands.", "With spin–orbit coupling a gap in r²SCAN is usually too narrow, unless the bands are inverted, so it needn't be nearer the real one than the gap without.", "r²SCAN can choose the wrong magnetic order, or give one to a crystal that really has none."], "caution": "Some of these results are doubtful; see the notes after them.", "structure": {"cell": {"a": 6.578, "b": 4.062, "c": 7.754, "beta": 106.65}, "sites": [["Li", "1a", 0, 0, 0], ["Tl", "1f", 0, 0.5, 0.5], ["Tl", "1g", 0.5, 0, 0.5], ["U", "1e", 0.5, 0.5, 0], ["S", "2m", 0.273, 0, 0.8084], ["S", "2n", 0.2539, 0.5, 0.1967]], "relaxed_in": "r²SCAN", "starting_structure": "a calculated one from the Alexandria database"}, "values": {"neel_temperature_K": null}, "ground_state": {"method": "r²SCAN", "program": "dft", "energy_above_hull_meV_per_atom": 16, "magnetic_order": "antiferromagnetic"}, "notes_on_the_results": {"notes": ["Those differ slightly, which adds to the error of any difference between the runs, and can by itself fail a check.", "The fit is too poor for any of the figures below to be given as a value. Such a misfit comes from couplings of more than two spins, from orbitals that are filled differently in different orders, or from longer couplings than could be fitted.", "They are fitted to E = −Σ J e·e over pairs of unit vectors, so a positive J favours parallel spins. There are 5 couplings, out to 8.1 Å, which take in those of longer bonds. Of the couplings, 4 are too small to tell from none, and taken as none. The fit misses the energies by 0.83 meV per spin, where those energies span 7.9 meV per spin. The spins are U 1.0 μB, by the orders' net moments. Spin–orbit coupling is left out, and the functional describes the f moments of U badly, so what follows may be far from the truth.", "The chief couplings in meV, each with the first atom's number of such neighbours and how their spins lie: U–U −3.14 (2 at 4.06 Å, opposed).", "All of one atom's couplings add up to: U +6.27 meV. In such a sum each counts as positive where it favours this order. In the model, parallel spins lie 6.3 meV per spin above this order, with the structure held.", "In the model this order is stable against every small turn, so no spiral, canting or other order lies lower.", "In a classical Monte Carlo (UppASD) it orders at 0.76 K, against 24 K in mean field. Its couplings of over a twentieth of the strongest join the spins only into chains. The Monte Carlo's figure then rests on what little holds the order together, and on the shape of the sample that was simulated, so it isn't given as a value. Whether and where the real crystal orders would also depend on quantum fluctuations and on the anisotropy, which is left out. The Curie–Weiss temperature is −24 K for these classical spins.", "Magnons, by UppASD's linear spin-wave theory without anisotropy: their band is 13 meV wide, and long waves travel at 7.7 km/s in the fastest direction. The long waves' speed in the slowest direction couldn't be settled."]}, "run_times": {"this_property": ["r²SCAN single point, 8 runs (spin-polarised): from 6 s (16 atoms, 48 k-points) to 32 s (32 atoms, 24 k-points) on 16 vCPUs, summing to 2.0 min.", "r²SCAN single point, 8 runs (spin-polarised): from 16 s (16 atoms, 48 k-points) to 2.1 min (32 atoms, 24 k-points) on 16 vCPUs (Intel Xeon), summing to 5.9 min.", "UppASD, classical Heisenberg Monte Carlo temperature scan with the model's ground state and spin waves (2 spins and 2 couplings per cell, supercells of some thousands of spins): 28 s on 16 vCPUs (AMD EPYC).", "Together these used 2.2 vCPU-hours."]}}